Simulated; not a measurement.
{"formula": "BaCuAsF", "space_group": "P4/nmm", "property": "magnetic ground state among collinear orders", "method": {"name": "r²SCAN", "program": "dft", "known_error": "On metals with no moment on V to Ni or in an f shell in our tests, it told rightly whether a magnet has a net moment or is an antiferromagnet in 4 of 7, gave moments to 7 of 18 that have no magnetic order, and made weak magnets' moments several times too large. Its competing phases and elements may have used any of our builds. Put on one zero, their energies agreed within 0.13 meV per atom in nine of ten, but about one magnetic run in fifty ended in another state."}, "values": {"magnetic_order": "none", "kind_of_order_is_decided_in_this_method": true, "net_moment_μB_per_formula_unit": 0.0}, "structure": {"origin_choice": 2, "cell": {"a": 4.256, "c": 9.018}, "sites": [["Ba", "2c", 0.25, 0.25, 0.3273], ["Cu", "2a", 0.75, 0.25, 0], ["As", "2c", 0.25, 0.25, 0.8659], ["F", "2b", 0.75, 0.25, 0.5]], "relaxed_in": "r²SCAN", "starting_structure": "a calculated one, made by putting other elements into a structure from the Materials Project or the Crystallography Open Database and relaxing it with the learned potential PET-OMat"}, "ground_state": {"method": "r²SCAN", "program": "dft", "energy_above_hull_meV_per_atom": 11}, "notes_on_the_results": {"notes": ["No lower state came from starting with parallel or opposed spins."]}}